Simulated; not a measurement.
{"formula": "C4H4N8", "space_group": "P2_1/c", "property": "effective masses", "method": {"name": "r²SCAN+rVV10 without spin–orbit coupling or phonons, as the bare bands' conductivity masses, averaged over each edge's carriers at 300 K", "program": "The DFT code and BoltzTraP2 26.3.1"}, "notes": ["A carrier's mass is the harmonic mean over directions.", "The distance to the next band is the least at one k-point, among the states within 0.1 eV of the edge.", "Coordinates of k are in the reciprocal axes of the conventional cell.", "The remaining notes are on the crystal's structure and ground state.", "In a crystal of molecules, the gap in r²SCAN+rVV10 was typically 35 to 45% narrower than by G₀W₀ in our tests."], "caution": "Some of these results are doubtful; see the notes after them.", "values": {"electron_mass_mₑ": 5.9, "electron_masses_by_direction_mₑ": {"along b": 4.2, "at 12° from a": 4.9, "at 12° from the normal to the ab plane": 16}, "electron_density_of_states_mass_mₑ": 8.3, "effective_density_of_conduction_states_at_300_K_per_cm3": 6e+20, "conduction_bottom_at": "near k = (0, 0.33, 0)", "distance_to_the_next_conduction_band_eV": 0.0, "hole_mass_mₑ": 6.5, "hole_masses_by_direction_mₑ": {"at 2° from a": 4.5, "along b": 7.2, "at 2° from the normal to the ab plane": 9.9}, "hole_density_of_states_mass_mₑ": 11, "effective_density_of_valence_states_at_300_K_per_cm3": 8.6e+20, "valence_top_at": "near k = (0.5, 0.43, 0)", "distance_to_the_next_valence_band_eV": 0.0}, "structure": {"cell": {"a": 4.894, "b": 6.447, "c": 10.865, "beta": 113.52}, "sites": [["C", "4e", 0.1986, 0.1655, 0.4439], ["C", "4e", 0.2733, 0.6717, 0.1917], ["H", "4e", 0.4121, 0.2089, 0.5201], ["H", "4e", 0.4999, 0.7275, 0.2387], ["N", "4e", 0.0571, 0.7189, 0.5924], ["N", "4e", 0.1129, 0.5336, 0.547], ["N", "4e", 0.1402, -0.0033, 0.3724], ["N", "4e", 0.1612, 0.5001, 0.2142]], "relaxed_in": "r²SCAN+rVV10", "starting_structure": "a measured one from the Crystallography Open Database"}, "ground_state": {"method": "r²SCAN+rVV10", "program": "dft", "energy_above_hull_meV_per_atom": 451, "magnetic_order": "none"}, "notes_on_the_results": {"notes": ["HSE06 puts the valence top at zone-boundary point k = (0.5, 0, 0), so the holes' masses may differ from these.", "The remaining notes are on the crystal's structure and ground state.", "Its volume ends 7% smaller than in the measured structure from which it began. The calculation leaves out thermal and zero-point expansion."], "on_the_method": {"known_error": "We have no test on crystals of molecules or on bands as narrow as its electrons' and holes', whose masses depend strongly on the functional, and whose real carriers often hop as small polarons."}}, "run_times": {"this_property": ["r²SCAN+rVV10 single point with band energies, 6 runs (32 atoms, 30 k-points): from 4 s (bands at 2 k-points) to 21 s (bands at 320 k-points) on 16 vCPUs (AMD EPYC), summing to 69 s.", "BoltzTraP2, band interpolation and Boltzmann transport (32 atoms, 8 bands, 557 irreducible k-points): 5 s on 4 vCPUs (AMD EPYC).", "Together these used 19 vCPU-minutes."]}}